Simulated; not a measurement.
{"formula": "BaCuScTeSe2", "space_group": "Cmcm", "property": "spin–orbit splittings at the band edges", "method": {"name": "r²SCAN with spin–orbit coupling", "program": "dft", "known_error": "In our tests on 11 semiconductors with no atom heavier than tellurium, r²SCAN's split-off energies were typically 5% under the measured ones (in Carrier and Wei, arXiv:cond-mat/0403409), while its gaps are usually too narrow, and its spin splittings have had only one test against measurement (Sakano et al., arXiv:1205.3005)."}, "notes": ["The bands, and so the gap, were made self-consistent with spin–orbit coupling, with no atom moved.", "The crystal has an inversion, which with time reversal keeps every level twofold, so no band's spins are split.", "Coordinates of k are in the reciprocal axes of the conventional cell.", "The remaining notes are on the crystal's structure and ground state.", "r²SCAN+rVV10 puts Cu's and Ag's filled d levels too high, so such a compound's gap is typically 0.6 to 1.1 eV too narrow, and can close."], "caution": "Some of these results are doubtful; see the notes after them.", "structure": {"cell": {"a": 4.112, "b": 14.274, "c": 10.663}, "sites": [["Ba", "4c", 0, 0.2315, 0.25], ["Cu", "4c", 0, 0.5319, 0.25], ["Sc", "4a", 0, 0, 0], ["Te", "4c", 0, 0.9221, 0.25], ["Se", "8f", 0, 0.3766, 0.5576]], "relaxed_in": "r²SCAN+rVV10", "starting_structure": "a calculated one from the Open Quantum Materials Database"}, "values": {"r²SCAN_gap_without_the_coupling_eV": 0.6, "r²SCAN_gap_with_the_coupling_eV": 0.5, "valence_top_at": "Γ", "conduction_bottom_at": "zone-boundary point k = (0, 1, 0)", "valence_spin_splitting_meV": 0, "valence_spin_splitting_coefficient_α_eV_Å": 0, "conduction_spin_splitting_meV": 0, "conduction_spin_splitting_coefficient_α_eV_Å": 0}, "ground_state": {"method": "r²SCAN+rVV10", "program": "dft", "energy_above_hull_meV_per_atom": 40, "magnetic_order": "none"}, "notes_on_the_results": {"notes": ["Without the coupling, the valence edge at Γ has three levels within 662 meV. With it, the second pair of levels there lies 303 meV lower than the first, and the third 826 meV lower. The closest fit to one threefold level has a split-off energy of 414 meV. That doesn't count as a value, since levels so far apart may be unrelated, and fit by chance.", "Without the coupling, the conduction edge isn't a threefold level that lies clear of the other bands, so it gets no split-off energy."]}, "run_times": {"this_property": ["r²SCAN single point, 2 runs (12 atoms): 13 s (48 k-points) and 22 s (144 k-points) on 4 vCPUs (AMD EPYC).", "r²SCAN single point with band energies (12 atoms, 96 k-points, bands at 99 k-points): 17 s on 16 vCPUs (AMD EPYC).", "r²SCAN single point with band energies (12 atoms, 96 k-points, bands at 8 k-points): 19 s on 4 vCPUs (AMD EPYC).", "r²SCAN+SOC single point with band energies (12 atoms, 81 k-points, with a search for the band edges over many further k-points): 21 s on 16 vCPUs (AMD EPYC).", "Together these used 14 vCPU-minutes."]}}